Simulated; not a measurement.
{"formula": "Co2PdGa3", "space_group": "P4/mmm", "property": "relaxed structure and formation energy", "method": {"name": "r²SCAN", "program": "dft", "known_error": "On magnetic metals in our tests, it missed measured formation enthalpies by 0.08 eV per atom and volumes by 2% on average. Its competing phases and elements may have used any of our builds. Put on one zero, their energies agreed within 0.13 meV per atom in nine of ten, but about one magnetic run in fifty ended in another state."}, "notes": ["A learned potential took the relaxation's first steps, and DFT finished it. No distortion of lower symmetry was looked for, except any that an order of spins or orbitals brings, so the crystal may be unstable against one.", "The hull is built from a list of measured and predicted phases of these elements, in the same method. Most of those were relaxed by a learned potential and then loosely by DFT, which in a few left the potential's cell as it was.", "In our tests the cohesive energies of 22 transition metals missed by 0.4 eV per atom on average, and a compound carries its elements' errors in proportion.", "The states at the Fermi level are averaged over about 0.1 eV.", "A label such as Ga1 counts that element's sites, in the structure's order.", "Our list of phases has no other structure of this formula, so none was compared.", "r²SCAN puts the magnetic metals Cr, Fe and Co too low in energy beside many of their compounds, so one that has been made can seem unstable, most of all where that element is among its competing phases. In our tests, the formation energies of CoSb, Co₂P, Zr₂Co, HfCo₂, FeGe, FeSi and Cr₃Si lay about 0.1 to 0.2 eV per atom above measured ones, but those of Pt's alloys with Cr or Fe (CrPt₃, FePt, FePt₃ and Fe₃Pt) lay about as far below.", "r²SCAN can give a metal moments that are too large, or that the real one lacks, and can choose the wrong order."], "values": {"formation_energy_eV_per_atom": -0.303, "energy_above_hull_meV_per_atom": 41, "cohesive_energy_eV_per_atom": 3.98, "band_gap_eV": 0.0, "states_at_fermi_level_per_eV_per_atom": 0.35, "unenhanced_sommerfeld_coefficient_mJ_per_K2_per_mol_of_atoms": 0.83, "density_g_per_cm3": 9.49, "volume_Å3_per_atom": 12.63, "magnetic_order": "ferromagnetic", "kind_of_order_is_decided_in_this_method": true, "net_moment_μB_per_formula_unit": 1.61, "dimensions_of_bonding": 3, "is_polar": false, "nearest_neighbours_Å": {"Co–Ga": 2.46, "Pd–Ga": 2.66}, "neighbours": {"Co": "8 Ga (4 at 2.46 and 4 at 2.51 Å), 5 Co (1 at 2.84 and 4 at 2.93 Å) and 1 Pd at 3.00 Å", "Pd": "8 Ga at 2.66 Å, 4 Pd at 2.93 Å and 2 Co at 3.00 Å", "Ga1": "8 Co at 2.51 Å and 6 Ga (2 at 2.75 and 4 at 2.93 Å)", "Ga2": "4 Co at 2.46 Å, 4 Pd at 2.66 Å and 5 Ga (1 at 2.75 and 4 at 2.93 Å)"}, "lowest_mixture_of_other_formulas": [{"formula": "CoGa", "space_group": "Pm-3m", "share_of_atoms": 0.667, "formation_energy_eV_per_atom": -0.189, "structure_is_from": "the Materials Project"}, {"formula": "PdGa", "space_group": "P2_13", "share_of_atoms": 0.333, "formation_energy_eV_per_atom": -0.656, "structure_is_from": "the Materials Project"}], "energy_above_that_mixture_meV_per_atom": 41}, "structure": {"cell": {"a": 2.929, "c": 8.836}, "sites": [["Co", "2g", 0, 0, 0.3395], ["Pd", "1a", 0, 0, 0], ["Ga", "1d", 0.5, 0.5, 0.5], ["Ga", "2h", 0.5, 0.5, 0.1887]], "relaxed_in": "r²SCAN", "before_relaxation": {"source": "a calculated one from the Alexandria database", "space_group": "P4/mmm", "cell": {"a": 2.824, "c": 9.753}, "sites": [["Co", "2g", 0, 0, 0.3444], ["Pd", "1a", 0, 0, 0], ["Ga", "1d", 0.5, 0.5, 0.5], ["Ga", "2h", 0.5, 0.5, 0.1894]]}}, "notes_on_the_results": {"notes": ["The formation energy is relative to ferromagnetic fcc Co (lower in r²SCAN than its usual form), fcc Pd (ferromagnetic in r²SCAN, unlike the real metal; the moments lower that metal by about 10 meV per Pd atom) and α-Ga."]}, "run_times": {"relaxation_and_ground_state": ["The learned potential PET-OMat, first guess at the structure, which DFT may not use (6 atoms): 9 s on 4 vCPUs (AMD EPYC).", "r²SCAN single point, 41 runs: from 7 s (6 atoms, 588 k-points, light settings) to 39 s (12 atoms, 294 k-points, spin-polarised, light settings) on 4 vCPUs (AMD EPYC), summing to 12 min.", "r²SCAN single point, 16 runs (spin-polarised): from 9 s (12 atoms, 300 k-points, light settings) to 30 s (24 atoms, 192 k-points, light settings) on 16 vCPUs, summing to 4.6 min.", "r²SCAN relaxation, 14 runs: from 8 s (6 atoms, 1,600 k-points, 4 steps) to 43 s (12 atoms, 800 k-points, spin-polarised, 5 steps) on 16 vCPUs (AMD EPYC), summing to 4.3 min.", "r²SCAN single point, 2 runs (12 atoms, 294 k-points, spin-polarised, light settings): 27 to 28 s each on 4 vCPUs (AMD EPYC).", "r²SCAN single point with band energies (6 atoms, 1,152 k-points, bands at 256 k-points, spin-polarised): 15 s on 16 vCPUs (AMD EPYC).", "Together these used 3.3 vCPU-hours."]}}